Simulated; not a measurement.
{"material": "amorphous Ge₇Se₉₃", "family": "infrared chalcogenide glasses", "design": {"base": "Se", "second": "Ge", "second_percent": 7, "third": null, "third_percent": 0, "fourth": null, "fourth_percent": 0}, "nominal_atomic_percent": {"Ge": 7.0, "Se": 93.0}, "method": "One cell of this glass, which learned potentials quenched from the melt and DFT then relaxed. One cell's values scatter about the glass's. The melts were cooled under a load, which was chosen to bring six trial glasses near their measured densities. So fast a quench leaves more disorder than a real glass has, and the composition may really crystallise or unmix. VASP then calculated the cells in r²SCAN+rVV10 at one k-point, without spin. A cell counts as relaxed if no force is over 0.15 eV/Å. A learned potential proposes how the ions follow a strain or a field, and directions in which it slides are pinned. That can leave one cell's modulus a fifth too high. The moduli are Voigt's averages, an upper bound. Neighbours are counted within 0.4 Å of the sum of their covalent radii but not across four-membered rings, and their means are over the atoms. The mean bond length averages each kind of bond's median. The formation energy is from the elements' crystals and molecules, whose runs had their own cutoff and k-meshes, with no correction. The electrons' responses are plain r²SCAN's. The spectrum is of independent electrons on a finer mesh, with the empty bands raised by HSE06's shift. Tauc's line is fitted where α is 100,000 to 400,000 per cm. The index is at 1550 nm, from that spectrum alone. The index leaves out the defects' absorption, below the Tauc gap or under 0.25 eV in r²SCAN. A nearly gapless cell's index can be a fifth from the others'.", "check_against_measurements": {"summary": "Against measurements on chalcogenide films and glasses, this method's mean error, and its root-mean-square error in a change, were: density 3% low and 4% (32 cases, and 1 with no value); Young's modulus 14% low and 20% (32 cases); index 7% high and 11% (18 cases); dielectric constant κ 4% high and 24% (8 cases, and 2 with no value); Tauc gap 22% low and 29% (27 cases). Over amorphous materials of all sorts, they were 1% high and 2% for 50 bond lengths, and 1% high and 13% for 53 coordination numbers. Between like materials the Tauc gap did no better than predicting no change. There were too few cases to judge dielectric constant κ. No formation energy or thermal conductivity was compared.", "properties": {"density": {"bar": "met", "least_change_taken_as_resolved": "10%"}, "Young's modulus": {"bar": "missed, with an error in a change of 20%, against a bar of 13% and 44% for predicting no change", "least_change_taken_as_resolved": "22%"}, "refractive index": {"bar": "missed, with an error in a change of 11%, against a bar of 3.5% and 22% for predicting no change", "least_change_taken_as_resolved": "13%"}, "mean bond length": {"bar": "missed, with an error in a change of 2.7% among films, against a bar of 2% and 22% for predicting no change", "least_change_taken_as_resolved": "4%"}, "mean coordination number": {"bar": "missed, with an error in a change of 13% (15% among films), against a bar of 10% and 69% for predicting no change", "least_change_taken_as_resolved": "17%"}}, "failed": {"Tauc gap, between like materials": "an error in a change of 29%, against a bar of 9% and 24% for predicting no change"}}, "atoms_in_the_cell": {"Ge": 7, "Se": 93}, "density_g_per_cm3": 4.173, "youngs_modulus_gpa": 11.387, "mean_coordination": 2.14, "mean_bond_length_angstrom": 2.365, "formation_energy_ev_per_atom": 0.034, "static_dielectric_constant": 8.091, "refractive_index": 2.577, "tauc_gap_ev": 1.535, "bulk_modulus_gpa": 10.1, "shear_modulus_gpa": 4.339, "electronic_dielectric_constant": 6.712, "hse06_gap_between_levels_at_gamma_ev": 2.025, "failures": [], "structure_from_the_learned_potential": {"cubic_cell_side_angstrom": 14.547, "positions_angstrom": {"Ge": [[5.815, 1.713, 4.788], [10.502, 8.595, 14.43], [7.416, 12.254, 13.867], [9.518, 0.387, 14.425], [10.484, 5.866, 9.218], [7.261, 4.072, 2.748], [8.362, 7.563, 2.42]], "Se": [[11.389, 3.642, 5.094], [2.118, 2.099, 1.933], [14.448, 14.166, 4.478], [13.031, 3.415, 12.124], [6.448, 6.193, 2.085], [12.693, 0.184, 12.497], [2.124, 3.932, 0.413], [4.948, 8.382, 4.994], [8.05, 8.87, 4.374], [5.304, 11.159, 1.786], [1.175, 7.806, 12.618], [1.835, 13.702, 9.867], [13.71, 6.206, 0.866], [5.797, 2.939, 12.018], [3.06, 10.434, 1.674], [8.495, 13.905, 12.557], [7.323, 7.338, 11.178], [3.306, 0.556, 8.498], [4.705, 2.975, 6.502], [7.414, 0.236, 7.746], [8.13, 2.062, 5.254], [8.324, 9.397, 11.557], [13.838, 6.58, 6.899], [8.214, 8.921, 0.476], [9.587, 6.363, 7.085], [5.436, 2.584, 2.587], [12.063, 2.629, 10.114], [11.817, 1.779, 6.425], [11.126, 7.973, 10.172], [8.688, 11.83, 1.325], [1.854, 13.659, 5.523], [12.951, 6.9, 13.323], [10.122, 11.435, 9.635], [8.645, 14.139, 1.938], [10.561, 9.515, 8.37], [5.442, 13.913, 4.67], [6.881, 2.139, 8.918], [13.518, 10.528, 14.316], [13.972, 6.786, 4.511], [11.979, 12.862, 9.375], [4.279, 8.66, 10.409], [3.406, 5.369, 3.84], [9.945, 10.311, 4.141], [4.143, 11.208, 7.336], [4.956, 5.081, 12.573], [8.97, 4.622, 10.636], [2.739, 7.453, 4.615], [3.382, 7.98, 13.409], [11.382, 10.461, 13.284], [2.149, 13.813, 14.113], [7.826, 4.378, 5.009], [9.524, 11.666, 6.092], [10.464, 6.457, 2.521], [5.157, 1.522, 13.763], [14.105, 12.286, 2.944], [11.585, 8.474, 2.044], [1.522, 2.044, 8.184], [6.48, 10.711, 12.323], [8.972, 2.704, 14.174], [6.533, 13.241, 9.402], [13.217, 12.694, 11.355], [9.161, 2.454, 9.796], [2.051, 4.061, 11.366], [0.929, 7.921, 7.776], [14.334, 4.029, 0.268], [0.331, 10.47, 4.093], [10.986, 0.292, 4.72], [4.646, 8.151, 8.001], [12.377, 4.46, 8.706], [6.764, 6.379, 13.34], [9.366, 3.332, 1.851], [4.503, 10.67, 5.094], [2.765, 3.683, 5.397], [0.698, 0.681, 0.756], [11.821, 14.33, 0.081], [6.362, 11.254, 8.285], [5.328, 12.95, 0.211], [10.62, 6.493, 13.349], [14.434, 10.111, 7.744], [3.228, 12.239, 10.971], [11.544, 12.797, 5.666], [0.466, 10.056, 12.544], [3.173, 8.155, 1.207], [0.16, 4.688, 3.802], [2.453, 10.059, 10.169], [2.113, 4.154, 8.939], [5.881, 6.19, 8.06], [3.364, 13.963, 3.64], [0.577, 2.367, 11.852], [3.279, 0.564, 12.55], [7.813, 7.638, 7.896], [13.25, 9.933, 5.781], [12.737, 3.509, 3.206]]}}, "structure_relaxed_by_dft": {"cubic_cell_side_angstrom": 14.619, "positions_angstrom": {"Ge": [[5.999, 1.795, 4.393], [10.713, 8.557, 0.043], [7.464, 12.355, 13.783], [9.533, 0.459, 14.326], [10.445, 5.864, 9.382], [7.538, 4.291, 2.565], [8.371, 7.971, 2.629]], "Se": [[11.538, 3.37, 5.737], [2.286, 1.99, 1.92], [14.567, 14.125, 4.54], [13.143, 3.392, 12.378], [6.529, 6.45, 2.482], [12.846, 0.141, 12.508], [2.204, 3.899, 0.501], [4.686, 8.327, 5.214], [7.42, 9.48, 4.252], [5.455, 11.344, 1.747], [1.308, 7.851, 12.908], [2.05, 13.674, 9.682], [13.836, 6.115, 1.058], [5.73, 3.077, 11.868], [3.188, 10.675, 1.804], [8.578, 13.977, 12.44], [7.357, 7.277, 11.388], [3.576, 0.483, 8.395], [4.918, 3.085, 6.099], [7.47, 0.251, 7.631], [8.352, 1.917, 4.882], [8.356, 9.366, 11.659], [14.044, 6.521, 7.177], [8.399, 8.939, 0.455], [9.638, 6.379, 7.201], [5.726, 2.788, 2.221], [12.041, 2.665, 10.398], [12.321, 1.381, 6.68], [11.094, 7.962, 10.393], [8.811, 11.97, 1.112], [1.968, 13.592, 5.445], [13.211, 6.884, 13.553], [10.101, 11.412, 9.731], [8.637, 14.27, 1.749], [10.518, 9.432, 8.558], [5.523, 14.069, 4.272], [6.971, 2.25, 8.644], [13.66, 10.612, 14.526], [13.906, 6.677, 4.784], [12.031, 12.766, 9.47], [4.419, 8.625, 10.649], [3.144, 5.487, 3.627], [8.375, 11.614, 4.282], [4.117, 11.324, 7.413], [4.895, 5.126, 12.755], [8.853, 4.61, 10.68], [2.516, 7.356, 4.879], [3.473, 8.015, 13.783], [11.581, 10.381, 13.418], [2.228, 13.886, 13.998], [8.235, 4.261, 4.824], [9.407, 11.869, 6.4], [10.448, 6.913, 3.124], [5.302, 1.467, 13.482], [14.13, 12.289, 2.967], [11.781, 8.623, 2.19], [1.683, 1.822, 7.967], [6.511, 10.736, 12.358], [8.861, 2.727, 13.971], [6.566, 13.374, 9.336], [13.273, 12.676, 11.448], [9.165, 2.484, 9.737], [2.011, 4.102, 11.105], [0.978, 8.111, 7.803], [14.466, 3.933, 0.488], [0.288, 10.416, 4.028], [11.307, 0.089, 4.927], [4.654, 8.132, 8.231], [12.423, 4.533, 9.048], [6.729, 6.333, 13.552], [9.541, 3.794, 1.328], [4.248, 10.655, 5.201], [2.877, 3.642, 5.093], [0.828, 0.637, 0.661], [11.834, 14.498, 14.611], [6.382, 11.361, 8.257], [5.37, 13.049, 0.074], [10.881, 6.454, 13.581], [14.274, 10.118, 7.706], [3.252, 12.221, 11.027], [11.562, 12.514, 5.653], [0.62, 10.124, 12.846], [3.159, 8.355, 1.466], [14.561, 4.573, 3.986], [2.539, 9.991, 10.4], [1.977, 4.001, 8.699], [5.838, 6.16, 8.046], [3.334, 14.013, 3.49], [0.647, 2.446, 11.928], [3.327, 0.543, 12.377], [7.795, 7.615, 7.936], [13.266, 9.747, 5.661], [12.48, 3.486, 3.615]]}}, "run_times": ["melt and quench on a learned NEP in LAMMPS, and an anneal on PET-MAD-S 1.6, 6 runs (100 atoms): 936 to 1,429 s each on 4 vCPUs (AMD EPYC).", "r²SCAN+rVV10 relaxation in VASP, 6 runs (100 atoms): 506 to 984 s each on 16 vCPUs (AMD EPYC, Intel Xeon).", "r²SCAN response to a field in VASP, 4 runs (100 atoms): 1,114 to 1,847 s each on 16 vCPUs (AMD EPYC, Intel Xeon).", "r²SCAN+rVV10 force constants in VASP, 4 runs (100 atoms): 603 to 764 s each on 16 vCPUs (AMD EPYC).", "r²SCAN+rVV10 elastic constants in VASP, 6 runs (100 atoms): 727 to 1,320 s each on 16 vCPUs (AMD EPYC, Intel Xeon).", "HSE06 levels in VASP, 4 runs (100 atoms): 178 to 355 s each on 16 vCPUs (AMD EPYC).", "r²SCAN optical spectrum in VASP, 4 runs (100 atoms): 421 to 808 s each on 16 vCPUs (AMD EPYC)."]}